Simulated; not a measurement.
{"formula": "LaVN3", "space_group": "P1", "property": "orbital make-up of the electronic states", "method": {"name": "r²SCAN, with Löwdin's projections of the states", "program": "our DFT code", "known_error": "In our tests on 61 crystals, our DFT code and VASP agreed within 0.05 eV on a centre and 1 point on a share nine times in ten, but another choice of orbitals often changes a share by 10 to 60% of itself, and typically moves a centre by 0.1 eV, or by 0.3 for an early metal's d and 0.7 for a metal's p."}, "notes": ["Our DFT code projects the states on free atoms' orbitals, made orthogonal by Löwdin's method, and our own script averages over energy, so counts and shares are approximate.", "A shell's centre is the mean energy of the middle 80% of its filled states, over all its element's atoms, and its marks are the means around their 10% and 90% points. Its count includes its share of the bonds, so a formally empty shell has one too.", "What a shell has below the lowest energy that is counted, as in the 2s bands of N, O and F, is left out, so its count can be short.", "Energies are from the valence-band top, and states are counted down to −12 eV. A shell may have gaps between its marks, so its centre is a mean and needn't be a level. Weight in a distant band can pull a mark far out, and the centre too.", "The shares of the highest filled and the lowest empty state are means over any states that are degenerate with them. Those within 0.3 eV can differ, since a flatter band nearby can outweigh that state.", "The rest of the states lies in shells that aren't named, such as most elements' outer s, or in no orbital, as between the atoms. Most metals' empty p shells aren't projected on, so their neighbours' counts and shares take in part of that weight.", "The d shell of La is wide enough to take in part of the neighbours' states, so its weight in the filled states can be too high.", "The f shell of La is empty in the free atom, so its count is mixed in from other states, and its weight in the filled states depends much on the projection.", "r²SCAN puts the empty f levels of La too low, so their share of the lowest empty states can be too high.", "The remaining notes are on the crystal's structure and ground state.", "The gap in r²SCAN is typically 20 to 30% too narrow, by our tests."], "caution": "The crystal's structure or ground state is in some doubt; see the notes after the results.", "values": {"filled_shells": {"La 5d": {"electrons_per_atom": 1.3, "centre_eV": -2.9, "lower_mark_eV": -5.1, "upper_mark_eV": -1.0}, "La 4f": {"electrons_per_atom": 0.2, "centre_eV": -1.88, "lower_mark_eV": -3.8, "upper_mark_eV": -0.3}, "V 3d": {"electrons_per_atom": 3.3, "centre_eV": -3.17, "lower_mark_eV": -5.4, "upper_mark_eV": -1.0}, "N 2p": {"electrons_per_atom": 3.8, "centre_eV": -3.24, "lower_mark_eV": -6.0, "upper_mark_eV": -0.9}}, "shares_within_0.3_eV_of_the_valence_band_top_percent": {"N 2p": 68, "V 3d": 17, "La 5d": 8, "La 4f": 3, "the rest": 4}, "shares_within_0.3_eV_of_the_conduction_band_bottom_percent": {"V 3d": 66, "N 2p": 15, "La 5d": 10, "La 4f": 3, "the rest": 5}, "shares_of_the_highest_filled_state_percent": {"N 2p": 70, "V 3d": 18, "La 4f": 5, "La 5d": 4, "the rest": 4}, "shares_of_the_lowest_empty_state_percent": {"V 3d": 52, "La 5d": 27, "N 2p": 12, "La 4f": 3, "the rest": 7}}, "structure": {"cell": {"a": 3.886, "b": 5.56, "c": 7.179, "alpha": 69.41, "beta": 84.16, "gamma": 89.3}, "sites": [["La", "1a", 0, 0, 0], ["La", "1a", 0.3984, 0.6735, 0.5982], ["V", "1a", 0.5015, 0.4671, 0.0692], ["V", "1a", 0.8787, 0.1902, 0.4084], ["N", "1a", 0.1456, 0.2172, 0.6044], ["N", "1a", 0.4471, 0.2218, 0.495], ["N", "1a", 0.5132, 0.7759, 0.9066], ["N", "1a", 0.5174, 0.3007, 0.9111], ["N", "1a", 0.9206, 0.8749, 0.3935], ["N", "1a", 0.9738, 0.4281, 0.1539]], "relaxed_in": "r²SCAN", "starting_structure": "a calculated one from the Alexandria database"}, "ground_state": {"method": "r²SCAN", "program": "our DFT code", "energy_above_hull_meV_per_atom": 80, "magnetic_order": "none"}, "notes_on_the_results": {"notes": ["The remaining notes are on the crystal's structure and ground state.", "Another structure of this formula, one from the Materials Project in space group P1 too but with its atoms arranged differently, lies 28 meV per atom below the crystal."]}, "run_times": {"this_property": ["Our DFT code, r²SCAN single point with density of states (10 atoms, 140 k-points, 1,386-point k-mesh for the density of states): 46 s on 16 vCPUs (AMD EPYC)."]}}